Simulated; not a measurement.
{"formula": "KNaVSe3", "space_group": "C2/c", "property": "band gap", "method": {"name": "HSE06, without phonons or spin–orbit coupling", "program": "dft", "known_error": "In our tests on 44 magnetic insulators of 3d metals, HSE06 missed the measured gap, mostly an edge of absorption, by 0.7 eV on average, and was usually too wide."}, "notes": ["The least direct gap is taken within one spin.", "HSE06's band edges were sought on its k-mesh, at points where the ground state's bands lie at or near their edges, and where its own levels pointed to a narrower gap. So a place that symmetry doesn't fix is usually taken from those bands, and is only rough.", "HSE06 can open a false gap in a magnetic chalcogenide, pnictide or intermetallic compound of V, Cr, Fe, Co or Ni that is really a metal, or make a real gap far too wide: in one of our tests three times the measured one.", "Coordinates of k are in the reciprocal axes of the conventional cell.", "The remaining notes are on the crystal's structure and ground state.", "r²SCAN+rVV10 can choose the wrong magnetic order, or give one to a crystal that really has none."], "values": {"band_gap_eV": 1.12, "gap_type": "indirect", "valence_top_at": "Γ", "conduction_bottom_at": "near k = (0.47, 0, −0.39)", "least_direct_gap_eV": 1.43, "least_direct_gap_at": "Γ"}, "structure": {"cell": {"a": 7.14, "b": 13.652, "c": 6.774, "beta": 102.22}, "sites": [["K", "4e", 0, 0.2492, 0.25], ["Na", "4e", 0, 0.5723, 0.25], ["V", "4e", 0, 0.9446, 0.25], ["Se", "4e", 0, 0.7773, 0.25], ["Se", "8f", 0.2182, 0.0422, 0.4949]], "relaxed_in": "r²SCAN+rVV10", "starting_structure": "a calculated one, made by putting other elements into a structure from the Materials Project or the Crystallography Open Database and relaxing it with the learned potential PET-OMat"}, "ground_state": {"method": "r²SCAN+rVV10", "program": "dft", "energy_above_hull_meV_per_atom": 53, "band_gap_eV": 0.38, "magnetic_order": "ferromagnetic"}, "notes_on_the_results": {"notes": ["Both edges belong to the majority spin."]}, "run_times": {"this_property": ["HSE06 single point with band energies (12 atoms, 3×3×3 k-mesh, bands at 8 k-points, spin-polarised): 56 s on 16 vCPUs (Intel Xeon 6975P-C)."]}}